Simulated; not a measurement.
{"material": "amorphous SiO₂/largely crystalline HfO₂ with an oxide layer of 75% Ba and 25% Mg", "family": "dipole layers between amorphous silica and largely crystalline hafnia", "design": {"dopant": "Ba", "codopant": "Mg", "share": 25}, "added_cations_1e14_per_cm2": {"Ba": 5.44, "Mg": 1.81}, "method": "Learned potentials made this structure. NEP89 quenched the two films, and PET-MAD relaxed them, and then, with every mass set to 25 u, melted the middle of the stack at 5000 K, held it at 3200 K for 4.5 ps, cooled it to 1400 K in 9 ps and then to 100 K, and relaxed it. r²SCAN at 500 eV (PAW, Γ point, dipole correction) then relaxed it for up to 12 steps, towards 0.12 eV/Å. Atoms tagged 0 stayed where the potentials put them, and those tagged 2 moved as one body. The undoped stacks' and crystalline oxides' values were calculated beforehand in the DFT code, with the same PAW files. A threshold shift is the vacuum step of a blank, which is the same stack with a layer of HfO₂, less this stack's.", "check_against_measurements": "This method missed its check: for six elements, differences between mean shifts were 0.32 V off, where 0.25 was allowed and predicting no change gives 0.44. That supports a large change's direction, and not its size. The other quantities are unchecked. No measured shift was compared for Ba.", "limits": "There is no silicon channel, gate metal or fixed charge, and the layer was put at the interface by hand. The potentials have no explicit long-range electrostatics. PET-MAD's energies favour large dipoles more than r²SCAN's do, so it probably exaggerates differences between layers. The slab's free faces can set its gap. The melt's height is fixed by an assumed volume for each oxide, which the added thickness mostly repeats.", "note": "This is one small glass. Its step scatters from glass to glass by 0.6 to 1.2 V, depending on the layer, so only the mean of many is a prediction. A state's shares are as the DFT code divides it among the atoms, and another division would give other shares.", "zero_of_the_shifts": "The blank only adds HfO₂ to HfO₂, which should shift nothing, yet its vacuum step lies 0.26 ± 0.05 V from that of the stack with no layer, for an unknown cause. So the zero of these shifts is unsure by about that much, and those from the blank were mostly more negative than the measured ones.", "threshold_shift_of_all_cells_V": {"mean": -1.314, "standard_error": 0.082, "cells": 126, "mean_from_the_stack_with_no_layer": -1.048}, "r2SCAN": {"vacuum_step_hafnia_less_silica_eV": 0.291, "slab_gap_eV": 3.779, "highest_filled_state_shares": {"O": 0.95, "Si": 0.0, "Hf": 0.05, "Ba": 0.0, "Mg": 0.0}, "lowest_empty_state_shares": {"O": 0.69, "Si": 0.22, "Hf": 0.02, "Ba": 0.06, "Mg": 0.0}, "threshold_shift_V": -1.394, "largest_force_left_eV_per_angstrom": 0.233, "dopants": {"Ba": {"effective_coordination_number": 4.91, "oxygen_bond_angstrom": 2.7, "share_of_its_oxygens_on_Si": 0.48, "share_of_its_oxygens_on_Hf": 0.72}, "Mg": {"effective_coordination_number": 4.75, "oxygen_bond_angstrom": 2.054, "share_of_its_oxygens_on_Si": 0.1, "share_of_its_oxygens_on_Hf": 0.9}}, "Si_O_Si_bridges": 43, "oxygens_on_one_Si": 10, "O_O_bonds": 0}, "structure_from_the_learned_potentials": {"cell_angstrom": [10.5, 10.5, 29.0], "elements": "O Si O Si O O Si Si O Si O Si O O O O Si O O O O Si Si O O O Si O O O O O Si O O O O Si O O O O Si O O Si Si Si O O O Si O O Si O O O O O O Si Si O O O O O Si Si Si Si O O O O O Hf O Hf O Hf O O O O Hf O O O Hf O O O Hf Hf O O O O O Hf O O O Hf O O O O O Hf Hf Hf Hf Hf Hf O O Hf O O O O Hf Hf O Hf O O Hf O Hf O O O O Hf Hf Hf O O O O Ba O O O O Mg O Ba Ba O Ba Ba O Mg Ba O", "tags": "1100011110000011101010000110011010101000100101000000110010011111111111001212111211112212122112111112212212221221121221222122121222221111221212111111111111111111", "positions_angstrom": [[5.274, 1.226, 10.966], [8.236, 3.788, 12.524], [5.775, 4.204, 5.312], [0.482, 7.724, 5.956], [7.397, 4.171, 7.322], [2.627, 3.414, 9.636], [5.855, 0.942, 9.507], [3.785, 9.976, 14.266], [5.517, 5.952, 10.576], [7.151, 4.893, 5.876], [1.87, 5.605, 8.191], [2.647, 4.184, 8.202], [4.549, 8.046, 6.214], [10.038, 4.964, 7.187], [6.653, 2.34, 9.303], [0.158, 4.947, 14.449], [5.756, 7.158, 9.606], [0.224, 9.252, 5.411], [7.292, 7.796, 9.677], [6.677, 8.81, 7.326], [6.768, 4.274, 12.03], [1.114, 0.074, 5.864], [10.056, 5.0, 5.556], [2.691, 8.866, 8.117], [0.391, 0.531, 7.232], [1.332, 4.402, 11.612], [1.868, 3.008, 10.993], [0.072, 7.45, 7.531], [1.223, 1.496, 5.083], [10.453, 5.954, 9.844], [9.348, 10.461, 11.753], [8.544, 4.627, 5.052], [3.695, 9.543, 9.26], [0.797, 4.043, 5.076], [3.026, 2.236, 11.876], [3.434, 2.932, 5.367], [6.974, 10.286, 9.601], [5.918, 7.465, 6.845], [4.088, 4.281, 7.466], [10.306, 6.548, 5.074], [3.638, 8.462, 13.775], [8.363, 1.619, 7.417], [0.286, 5.98, 8.212], [0.679, 1.954, 11.326], [2.669, 10.062, 5.917], [1.011, 6.264, 14.18], [9.507, 0.617, 8.04], [7.537, 9.067, 8.672], [5.611, 6.534, 8.137], [2.092, 7.518, 5.904], [8.942, 9.605, 8.144], [4.738, 3.371, 6.27], [8.606, 2.463, 11.642], [9.724, 1.282, 9.469], [7.131, 2.637, 7.807], [1.788, 3.089, 7.329], [8.97, 10.412, 20.316], [5.706, 2.26, 7.04], [6.842, 6.506, 5.908], [0.681, 6.696, 12.518], [4.624, 0.259, 8.644], [9.646, 1.362, 11.073], [5.77, 5.526, 12.117], [4.682, 8.376, 9.838], [4.376, 5.141, 12.804], [4.874, 10.34, 15.4], [8.161, 3.553, 14.093], [3.034, 10.291, 10.597], [3.839, 0.862, 11.574], [0.152, 5.546, 11.445], [1.808, 2.898, 5.692], [3.081, 8.616, 6.551], [3.464, 5.739, 17.943], [1.986, 8.967, 23.944], [1.256, 4.045, 17.625], [5.486, 8.965, 23.94], [6.878, 10.071, 17.731], [0.131, 1.074, 19.775], [8.674, 3.957, 17.452], [3.737, 2.567, 23.507], [3.444, 2.877, 19.532], [3.624, 0.987, 19.813], [2.664, 9.113, 16.889], [5.162, 7.72, 15.984], [3.739, 4.037, 22.116], [7.238, 4.036, 22.125], [5.378, 6.078, 17.218], [1.995, 6.524, 23.889], [1.927, 0.058, 20.348], [0.236, 4.04, 22.128], [7.236, 2.563, 23.511], [4.389, 0.255, 12.948], [6.846, 2.554, 19.343], [8.986, 6.523, 23.896], [3.877, 6.438, 19.854], [2.286, 0.566, 16.645], [2.096, 5.401, 20.262], [0.182, 6.593, 18.245], [4.054, 0.529, 17.907], [1.99, 3.716, 23.936], [7.24, 1.311, 21.925], [4.955, 9.312, 17.265], [3.745, 6.565, 21.93], [0.229, 1.314, 21.93], [1.428, 1.291, 18.242], [5.489, 5.154, 22.413], [0.234, 9.285, 22.131], [7.239, 6.563, 21.934], [3.234, 2.455, 16.208], [3.735, 9.285, 22.124], [8.984, 3.714, 23.944], [0.401, 4.958, 19.271], [3.263, 3.696, 17.802], [3.738, 7.816, 23.517], [4.439, 6.622, 14.239], [0.236, 7.819, 23.524], [8.986, 5.155, 22.42], [7.202, 6.224, 17.937], [5.488, 1.271, 23.876], [7.237, 7.815, 23.521], [3.735, 1.31, 21.925], [9.03, 1.189, 18.179], [7.239, 9.283, 22.126], [5.488, 6.521, 23.89], [9.126, 10.443, 16.546], [0.235, 2.567, 23.514], [5.424, 5.365, 20.167], [5.487, 10.399, 22.407], [0.238, 6.566, 21.939], [8.984, 8.966, 23.948], [1.985, 10.402, 22.413], [5.484, 3.713, 23.937], [7.266, 0.721, 19.456], [5.448, 0.103, 20.239], [0.206, 1.133, 15.948], [10.376, 2.957, 19.6], [1.985, 1.275, 23.881], [8.985, 10.403, 22.414], [7.449, 4.379, 18.917], [1.99, 5.156, 22.414], [5.42, 4.043, 17.621], [8.983, 1.272, 23.887], [10.071, 9.087, 17.422], [4.804, 7.838, 18.692], [6.035, 2.715, 15.523], [2.557, 5.936, 14.515], [0.482, 7.483, 15.09], [9.248, 4.973, 11.968], [5.531, 5.316, 15.361], [10.244, 2.682, 17.458], [8.506, 9.797, 14.77], [8.703, 7.776, 19.514], [7.044, 9.548, 12.801], [8.931, 5.179, 20.127], [1.709, 3.086, 14.271], [8.597, 5.814, 15.596], [6.198, 6.876, 12.971], [1.037, 7.87, 17.003], [0.401, 9.463, 13.447], [2.373, 0.243, 14.531]]}, "structure_after_r2SCAN": {"cell_angstrom": [10.5, 10.5, 29.0], "elements": "O Si O Si O O Si Si O Si O Si O O O O Si O O O O Si Si O O O Si O O O O O Si O O O O Si O O O O Si O O Si Si Si O O O Si O O Si O O O O O O Si Si O O O O O Si Si Si Si O O O O O Hf O Hf O Hf O O O O Hf O O O Hf O O O Hf Hf O O O O O Hf O O O Hf O O O O O Hf Hf Hf Hf Hf Hf O O Hf O O O O Hf Hf O Hf O O Hf O Hf O O O O Hf Hf Hf O O O O Ba O O O O Mg O Ba Ba O Ba Ba O Mg Ba O", "tags": "1100011110000011101010000110011010101000100101000000110010011111111111001212111211112212122112111112212212221221121221222122121222221111221212111111111111111111", "positions_angstrom": [[5.313, 1.038, 11.096], [8.097, 3.577, 12.452], [5.775, 4.204, 5.312], [0.482, 7.724, 5.956], [7.397, 4.171, 7.322], [2.649, 3.385, 9.615], [5.856, 0.92, 9.589], [3.637, 9.657, 14.271], [5.566, 5.986, 10.636], [7.151, 4.893, 5.876], [1.87, 5.605, 8.191], [2.647, 4.184, 8.202], [4.549, 8.046, 6.214], [10.038, 4.964, 7.187], [6.611, 2.325, 9.302], [0.097, 4.488, 14.308], [5.772, 7.14, 9.613], [0.224, 9.252, 5.411], [7.303, 7.784, 9.66], [6.677, 8.81, 7.326], [6.64, 3.996, 11.845], [1.114, 0.074, 5.864], [10.056, 5.0, 5.556], [2.691, 8.866, 8.117], [0.391, 0.531, 7.232], [1.25, 4.335, 11.506], [1.867, 2.951, 10.965], [0.072, 7.45, 7.531], [1.223, 1.496, 5.083], [10.368, 5.9, 9.802], [9.468, 10.268, 11.691], [8.544, 4.627, 5.052], [3.693, 9.534, 9.288], [0.797, 4.043, 5.076], [3.059, 2.203, 11.833], [3.434, 2.932, 5.367], [6.983, 10.278, 9.593], [5.918, 7.465, 6.845], [4.088, 4.281, 7.466], [10.306, 6.548, 5.074], [3.921, 8.239, 13.584], [8.363, 1.619, 7.417], [0.286, 5.98, 8.212], [0.713, 1.861, 11.313], [2.669, 10.062, 5.917], [0.742, 5.939, 14.107], [9.507, 0.617, 8.04], [7.537, 9.067, 8.672], [5.611, 6.534, 8.137], [2.092, 7.518, 5.904], [8.942, 9.605, 8.144], [4.738, 3.371, 6.27], [8.592, 2.226, 11.69], [9.733, 1.268, 9.465], [7.131, 2.637, 7.807], [1.788, 3.089, 7.329], [8.665, 9.701, 20.447], [5.706, 2.26, 7.04], [6.842, 6.506, 5.908], [0.397, 6.509, 12.52], [4.609, 0.278, 8.708], [9.695, 1.207, 11.083], [5.697, 5.271, 12.094], [4.7, 8.364, 9.825], [4.233, 4.925, 12.639], [4.531, 9.885, 15.59], [7.909, 3.396, 14.024], [3.046, 10.22, 10.654], [3.824, 0.779, 11.665], [-0.004, 5.388, 11.388], [1.808, 2.898, 5.692], [3.081, 8.616, 6.551], [3.143, 5.059, 18.067], [1.662, 8.238, 24.064], [0.906, 3.388, 17.762], [5.162, 8.236, 24.06], [6.551, 9.478, 17.861], [-0.193, 0.409, 19.902], [8.219, 3.162, 17.449], [3.413, 1.838, 23.626], [3.139, 2.148, 19.617], [3.314, 0.273, 19.951], [2.045, 8.478, 16.913], [4.869, 7.178, 16.051], [3.415, 3.308, 22.235], [6.914, 3.306, 22.244], [4.98, 5.467, 17.241], [1.671, 5.795, 24.008], [1.599, -0.626, 20.453], [-0.088, 3.31, 22.247], [6.912, 1.834, 23.63], [4.212, 0.254, 13.137], [6.475, 1.897, 19.517], [8.662, 5.794, 24.015], [3.555, 5.783, 19.962], [1.86, -0.096, 16.685], [1.781, 4.72, 20.368], [-0.222, 5.893, 18.329], [3.588, -0.263, 18.054], [1.666, 2.986, 24.056], [6.916, 0.581, 22.044], [4.706, 8.736, 17.376], [3.421, 5.836, 22.05], [-0.095, 0.584, 22.049], [0.998, 0.637, 18.302], [5.165, 4.425, 22.532], [-0.09, 8.556, 22.25], [6.915, 5.834, 22.053], [2.892, 1.824, 16.332], [3.411, 8.556, 22.243], [8.66, 2.985, 24.064], [0.057, 4.296, 19.419], [2.922, 3.017, 17.927], [3.414, 7.087, 23.636], [4.271, 6.262, 14.222], [-0.088, 7.089, 23.643], [8.662, 4.426, 22.54], [6.825, 5.547, 17.956], [5.164, 0.542, 23.996], [6.912, 7.086, 23.64], [3.411, 0.581, 22.044], [8.695, 0.486, 18.344], [6.914, 8.553, 22.245], [5.164, 5.792, 24.009], [8.542, 9.764, 16.713], [-0.089, 1.838, 23.634], [5.099, 4.697, 20.26], [5.163, 9.67, 22.527], [-0.086, 5.837, 22.058], [8.66, 8.237, 24.068], [1.661, 9.673, 22.532], [5.16, 2.984, 24.056], [6.957, 0.092, 19.677], [5.139, -0.618, 20.349], [-0.188, 0.226, 16.05], [10.031, 2.295, 19.728], [1.661, 0.546, 24.0], [8.661, 9.673, 22.533], [7.035, 3.697, 18.941], [1.665, 4.426, 22.534], [5.123, 3.42, 17.684], [8.658, 0.543, 24.007], [9.232, 8.133, 17.318], [4.462, 7.186, 18.741], [5.971, 2.235, 15.579], [2.328, 5.849, 14.368], [0.046, 6.979, 15.116], [9.092, 4.753, 11.827], [4.955, 4.713, 15.371], [9.905, 1.978, 17.608], [7.867, 9.635, 14.842], [8.221, 7.055, 19.661], [6.68, 9.079, 12.797], [8.545, 4.475, 20.177], [1.851, 2.805, 14.275], [8.544, 5.238, 15.84], [6.182, 6.434, 13.149], [0.495, 7.273, 17.081], [-0.102, 9.219, 13.741], [2.133, -0.307, 14.511]]}, "run_times": ["melt and quench of 2 cells with the learned potential PET-MAD, 64 runs (160 atoms): 1,938 to 5,224 s each on 4 vCPUs (AMD EPYC, Intel Xeon).", "r²SCAN relaxation, 127 runs (160 atoms): 118 to 1,087 s each on 16 vCPUs (AMD EPYC, Intel Xeon).", "HSE06 single point, 4 runs (160 atoms): 480 to 941 s each on 16 vCPUs (AMD EPYC, Intel Xeon)."]}